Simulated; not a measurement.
{"formula": "CaCoGa", "space_group": "P4/nmm", "property": "magnetic ground state among collinear orders", "method": {"name": "r²SCAN", "program": "dft", "known_error": "On metals of V to Ni other than oxides and halides in our tests, it told rightly whether a magnet has a net moment or is an antiferromagnet in 82 of 96, made strong magnets' net moments 14% too large on average, and gave moments to 13 of 22 that have no magnetic order. Its competing phases and elements may have used any of our builds. Put on one zero, their energies agreed within 0.13 meV per atom in nine of ten, but about one magnetic run in fifty ended in another state."}, "notes": ["The moments are spins alone, and a site's is that within a sphere whose radius is about 0.4 of its atom's shortest bond.", "r²SCAN puts the magnetic metals Cr, Fe and Co too low in energy beside many of their compounds, so one that has been made can seem unstable, most of all where that element is among its competing phases.", "Plain r²SCAN's moments in the antiferromagnetic metals that we tested were about right where the measured ones are large, but 1 to 2 μB too high where those are about 2 μB or less. Plain r²SCAN also gives moments, small or large, to many metals that have no magnetic order."], "caution": "Some of these results are doubtful; see the notes after them.", "structure": {"origin_choice": 2, "cell": {"a": 4.295, "c": 6.547}, "sites": [["Ca", "2c", 0.25, 0.25, 0.3182], ["Co", "2a", 0.75, 0.25, 0], ["Ga", "2c", 0.25, 0.25, 0.8243]], "relaxed_in": "r²SCAN", "starting_structure": "a calculated one from the Alexandria database"}, "values": {"magnetic_order": "antiferromagnetic", "kind_of_order_is_decided_in_this_method": true, "net_moment_μB_per_formula_unit": 0.0, "site_moments_μB": {"Co": [1.47, -1.47]}, "list_of_orders": [{"order": "spins opposed in all of the Co–Co pairs at 3.04 Å and none at 6.55 Å", "energy_meV_per_magnetic_atom": -112}, {"order": "the ground state's order (spins opposed in all of the Co–Co pairs at 3.04 Å and all at 6.55 Å)", "energy_meV_per_magnetic_atom": -111}, {"order": "spins opposed in half of the Co–Co pairs at 3.04 Å and none at 6.55 Å", "energy_meV_per_magnetic_atom": -90}, {"order": "spins opposed in half of the Co–Co pairs at 3.04 Å and all at 6.55 Å", "energy_meV_per_magnetic_atom": -21}, {"order": "parallel spins", "energy_meV_per_magnetic_atom": 0}]}, "ground_state": {"method": "r²SCAN", "program": "dft", "energy_above_hull_meV_per_atom": 75}, "notes_on_the_results": {"notes": ["By their coarse meshes of k-points, the list's energies can be several meV off.", "Spins are opposed in all of the Co–Co pairs at 3.04 Å and in none at 4.29 Å.", "This is the lowest state found from 17 collinear starts. The list's distances and energies, per Co, are from rougher runs with fewer k-points, on one structure close to the final one. With the two compared states relaxed and with the full k-points, this state lies 96 meV per Co below parallel spins. The order that is lowest in the list ends 1.9 meV per Co above this one. The list leaves out further states, from +0.9 up.", "Parallel spins gain 6.7 meV per Co over the state without moments, to which they first led, when they are relaxed from the opposed order's symmetrised structure and larger moments. That shifts atoms by up to 0.06 Å, and the gain includes any tilts or other moves that come with it. The comparison of the orders is with that state."]}}